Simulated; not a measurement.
{"formula": "Mg5IrAg4", "space_group": "P4/mmm", "property": "orbital make-up of the electronic states", "method": {"name": "r²SCAN, with Löwdin's projections of the states", "program": "our DFT code", "known_error": "In our tests on 61 crystals, our DFT code and VASP agreed within 0.05 eV on a centre and 1 point on a share nine times in ten, but another choice of orbitals often changes a share by 10 to 60% of itself, and typically moves a centre by 0.1 eV, or by 0.3 for an early metal's d and 0.7 for a metal's p."}, "notes": ["Our DFT code projects the states on free atoms' orbitals, made orthogonal by Löwdin's method, and our own script averages over energy, so counts and shares are approximate.", "A shell's centre is the mean energy of the middle 80% of its filled states, over all its element's atoms, and its marks are the means around their 10% and 90% points. Its count includes its share of the bonds, so a formally empty shell has one too.", "Energies are from the Fermi level, and states are counted down to −12 eV. A shell may have gaps between its marks, so its centre is a mean and needn't be a level. Weight in a distant band can pull a mark far out, and the centre too.", "Densities of states are of both spins, and are converged to about 5%, except beside narrow peaks and in dips. Those at the Fermi level are averaged over about 0.1 eV, so beside a steep edge they take in its tail.", "These states are calculated without spin–orbit coupling, which would split Ir 5d."], "caution": "Some of these results are doubtful; see the notes after them.", "values": {"filled_shells": {"Ir 5d": {"electrons_per_atom": 8.7, "centre_eV": -2.15, "lower_mark_eV": -3.8, "upper_mark_eV": -1.0}, "Ag 4d": {"electrons_per_atom": 9.9, "centre_eV": -5.37, "lower_mark_eV": -6.0, "upper_mark_eV": -4.6}}, "states_at_the_fermi_level_per_eV_per_atom": 0.29, "mean_states_per_eV_per_atom_in_ranges_from_the_fermi_level": {"−1.5 to 0 eV": 0.43, "−0.3 to 0 eV": 0.3, "0 to 0.3 eV": 0.28, "0 to 1.5 eV": 0.26}, "shares_at_the_fermi_level_percent": {"Ir 5d": 11, "Ag 4d": 4, "the rest": 85}, "states_at_the_fermi_level_per_eV_per_atom_of_its_element": {"Ir 5d": 0.31, "Ag 4d": 0.03}}, "structure": {"cell": {"a": 3.22, "c": 16.669}, "sites": [["Mg", "1a", 0, 0, 0], ["Mg", "2g", 0, 0, 0.2062], ["Mg", "2g", 0, 0, 0.4139], ["Ir", "1d", 0.5, 0.5, 0.5], ["Ag", "2h", 0.5, 0.5, 0.103], ["Ag", "2h", 0.5, 0.5, 0.3098]], "relaxed_in": "r²SCAN", "starting_structure": "a calculated one from the Alexandria database"}, "ground_state": {"method": "r²SCAN", "program": "our DFT code", "energy_above_hull_meV_per_atom": 2, "magnetic_order": "none"}, "notes_on_the_results": {"notes": ["Within 1.5 eV of the Fermi level the density of states, per eV and atom and averaged over about 0.1 eV, is highest (0.65) at −1.20 eV. Within 1.5 eV of the Fermi level it is lowest (0.24) at +0.65 eV.", "The rest of the states lies in shells that aren't named, such as most elements' outer s, or in no orbital, as between the atoms. At the Fermi level it is so large that the named shells are a poor description. Most metals' empty p shells aren't projected on, so their neighbours' counts and shares take in part of that weight."]}, "run_times": {"this_property": ["Our DFT code, r²SCAN single point with density of states (10 atoms, 363 k-points, 1,600-point k-mesh for the density of states): 17 s on 16 vCPUs (AMD EPYC)."]}}